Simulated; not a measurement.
{"formula": "CeErS3", "space_group": "Pnma", "property": "a calculation that gave no result", "of": {"calculation": "relaxation and ground state"}, "method": {"name": "r²SCAN", "program": "dft"}, "structure": {"cell": {"a": 16.489, "b": 3.97, "c": 21.127}, "sites": [["Ce", "4c", 0.1632, 0.25, 0.245], ["Ce", "4c", 0.1944, 0.25, 0.921], ["Ce", "4c", 0.3293, 0.25, 0.0868], ["Er", "4c", 0.0667, 0.25, 0.4208], ["Er", "4c", 0.0947, 0.25, 0.7514], ["Er", "4c", 0.4438, 0.25, 0.57], ["S", "4c", 0.0448, 0.25, 0.5533], ["S", "4c", 0.1591, 0.25, 0.065], ["S", "4c", 0.2105, 0.25, 0.484], ["S", "4c", 0.2281, 0.25, 0.6781], ["S", "4c", 0.3188, 0.25, 0.3175], ["S", "4c", 0.3534, 0.25, 0.8512], ["S", "4c", 0.4384, 0.25, 0.441], ["S", "4c", 0.4444, 0.25, 0.6954], ["S", "4c", 0.4615, 0.25, 0.1825]], "relaxed_in": null, "starting_structure": "a measured one from the Crystallography Open Database"}, "notes_on_the_results": {"notes": ["It was stopped before it finished."]}, "run_times": {"relaxation_and_ground_state": ["The learned potential PET-OMat, first guess at the structure, which DFT may not use (60 atoms): 9 s on 4 vCPUs (AMD EPYC).", "r²SCAN single point, 15 runs (spin-polarised): from 5.8 min (60 atoms, 28 k-points, light settings) to 75 min (120 atoms, 16 k-points, light settings) on 16 vCPUs, summing to 5.9 h.", "r²SCAN single point, 21 runs (spin-polarised, light settings): from 5.7 min (60 atoms, 28 k-points) to 1.9 h (120 atoms, 16 k-points) on 32 vCPUs, summing to 16 h.", "r²SCAN relaxation, with its SCF unconverged (60 atoms, 32 k-points, spin-polarised): 22 min on 16 vCPUs (Intel Xeon).", "r²SCAN relaxation (60 atoms, 32 k-points, spin-polarised, 8 steps): 2.3 h on 32 vCPUs (Intel Xeon).", "r²SCAN single point, with its SCF unconverged, 38 runs (spin-polarised, light settings): from 9.8 min (60 atoms, 28 k-points) to 49 min (120 atoms, 16 k-points) on 16 vCPUs, summing to 17 h.", "r²SCAN single point (60 atoms, 28 k-points, light settings): 42 s on 16 vCPUs (Intel Xeon).", "Together these used 965 vCPU-hours."]}}